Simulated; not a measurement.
{"formula": "CaMgPd", "space_group": "Pnma", "property": "plasma frequency and Fermi velocity", "method": {"name": "r²SCAN", "program": "The DFT code and BoltzTraP2 26.3.1", "known_error": "In our tests on 28 metals, its plasma frequencies missed the measured ones by 13% in the median and were mostly too high, most of all in the magnets Fe and FeSn, at 1.7 and 2.6 times the measured."}, "notes": ["BoltzTraP2 interpolated the bands from 900 irreducible k-points. The sums over the Fermi surface are at 300 K, without spin–orbit coupling. The plasma frequency is Drude's, unscreened. All electrons are taken to have one mean free path λ, which isn't calculated. Correlations that make electrons heavier are left out."], "values": {"plasma_frequency_eV": 4.51, "rms_fermi_velocity_1e5_m_per_s": 6.57, "resistivity_times_mean_free_path_1e-16_ohm_m2": 16.9, "lowest_plasma_frequency_eV": 4.13, "highest_plasma_frequency_eV": 4.77, "resistivity_times_mean_free_path_along_best_axis_1e-16_ohm_m2": 15.1, "resistivity_times_mean_free_path_along_worst_axis_1e-16_ohm_m2": 19.6}, "structure": {"cell": {"a": 7.339, "b": 4.309, "c": 8.48}, "sites": [["Ca", "4c", 0.0304, 0.25, 0.1758], ["Mg", "4c", 0.139, 0.25, 0.5615], ["Pd", "4c", 0.2709, 0.25, 0.8751]], "relaxed_in": "r²SCAN", "starting_structure": "a calculated one from the Materials Project"}, "ground_state": {"method": "r²SCAN", "program": "dft", "energy_above_hull_meV_per_atom": 0, "magnetic_order": "none"}, "notes_on_the_results": {"notes": ["The plasma frequency is 4.77 eV along b, 4.60 along a and 4.13 along c, with a root mean square of 4.51.", "The resistivity times λ is 15.1 × 10⁻¹⁶ Ω m² along b, 16.5 along a and 19.6 along c, with a harmonic mean of 16.9."]}, "run_times": {"this_property": ["r²SCAN single point with band energies, 7 runs (12 atoms, 168 k-points): from 11 s (bands at 60 k-points) to 29 s (bands at 900 k-points) on 16 vCPUs (AMD EPYC), summing to 2.0 min.", "BoltzTraP2, band interpolation and Boltzmann transport, 4 runs (12 atoms, 6 bands): from 4 s (60 irreducible k-points) to 9 s (900 irreducible k-points) on 4 vCPUs (AMD EPYC), summing to 22 s.", "Together these used 34 vCPU-minutes."]}}